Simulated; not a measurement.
{"film": "amorphous Ga–Zn oxide (Ga:Zn = 1:2)", "defect": "one added H", "method": "Plane-wave PAW DFT in VASP 6.6.1, with the potentials In_d, Ga_d_GW, Zn, O and H, at 450 eV, in a periodic amorphous cell of about 72 metal atoms, made self-consistent at the one k-point (¼, ¼, ¼). Each run begins with a rough one in PBEsol, which in a charged cell gives a BRMIX warning, as it starts from neutral atoms. Every run is a single point at a structure that r²SCAN relaxed in our DFT code, in a cell that a learned potential had quenched. A defect's structure is a minimum from a search about one site. It needn't be the lowest there, nor its charge the stable one. The cell has one defect for about 100 O, and a uniform background cancels any charge. Its O are matched to the perfect film's by the least movement, which also names any vacant site, and a distance from the defect is from the nearest of that site and its H. r²SCAN and LAK are meta-GGAs, and HSE06 is a screened hybrid. A shift is a core electron's binding energy, as XPS sees it, less its element's mean in the perfect cell. An initial-state shift has no hole, and is that of the depth of r²SCAN's 1s level, for the metals too. A shift with the hole comes from the cost in total energy of taking an electron from one atom's O 1s, In 3d, Ga 2p or Zn 2p shell and out of the cell, while the valence electrons relax, without spin, and the atoms and the other core electrons are held. That cost less the 1s level's depth is set against its mean over eight O, or two atoms of that metal, drawn at random from the perfect cell, and the difference is added to the initial-state shift. A defect's cell is aligned with the perfect one on the levels of the half of the atoms that lie furthest from the defect. The atoms described are any hydroxyl's O, the nearest metal to any H on metal and, where electrons are trapped, the nearby metal or pair of metals whose spheres gain most s electrons in r²SCAN. Beside an H, those must also match the metals that hold the electrons in our DFT code. If that leaves no O or no metal, the most changed one is added, which is that within 4 Å whose 1s level the defect moves most, up or down. In, Ga and Zn count as bonded to O within 2.65, 2.35 and 2.5 Å, and to H within 2.45, 2.2 and 2.25, and H to O within 1.3.", "film's_making": "The film is modelled by 7 cubic, periodic and stoichiometric cells of 156 atoms, with no surface and no hydrogen of their own. A learned potential cooled each from a melt, at 30 K/ps from 1,900 to 700 K, at no pressure. Most compositions were cooled more slowly, but those like this one then tend to crystallise. 1 more of this film's cells was dropped for beginning to crystallise. r²SCAN relaxed the cells to zero pressure, though a cube keeps a shear stress of about 1 GPa, and aged them: it put a vacancy (neutral, and +2) or a proton at each O, or a hydride beside each metal atom, relaxed, undid that and relaxed again, and kept any form that was over 0.04 eV lower with no O–O or metal–metal bond. A wider search can still find lower ones. A sputtered or ALD film isn't made so, and its structure may differ.", "known_errors": "An initial-state shift can have the wrong sign beside a defect: in our first 450 or so defects, r²SCAN's hole added 0.4 to 1.0 eV at a hydroxyl, and took 0.3 to 1.0 eV from a metal with trapped electrons, 0.2 ± 0.1 from a hydride's metal and 0.1 ± 0.2 from an O beside a vacancy. Beside a charged defect that was alone, with no free carriers, the shifts would be roughly 0.2 eV higher for each positive charge and lower for each negative one, which can be 100% of them, and that isn't added. The few drawn atoms leave the zero of the shifts with a hole unsure by about 0.04 eV, or 8% of a shift of 0.5 eV. In five defects' cells, a cutoff of 600 eV or four k-points moved r²SCAN's shifts by at most 0.01 eV, or 2% of their mean size. Between gases, such shifts were within about 5% of those of PySCF with all electrons, though each metal had only two or three gases. No larger cell was tried, and no second code has repeated a film.", "lab_check": "Against hydroxyls' measured O 1s shifts in eight crystalline hydroxides and oxyhydroxides, r²SCAN's were 14% (0.16 eV) off on average, mostly too small, which passes our bar of 25%. LAK's and HSE06's were 12% off. In amorphous InGaZnO₄, ZnGa₂O₄ and ZnAl₂O₄, seven separations of O 1s from a metal's line, less the same in that metal's own oxide, were 92% (0.23 eV) off in r²SCAN, which misses that bar, though the sources themselves scatter by 0.1 to 0.3 eV. The shifts of metal–metal bonds in GaSe and InSe had the right sign and were 33% too small, but are too few for a test. No shift at a vacancy or a hydride was checked.", "series": "XPS shifts: added H atoms in amorphous Ga–Zn oxide (Ga:Zn = 1:2)", "cell": {"name": "cell 7, site 137", "atoms_with_no_defect": "Ga24 Zn48 O84", "side_Å": 12.62, "film's_density_g/cm³": 5.14}, "charge": "−1", "hydrogen_is": "a hydroxyl", "atoms_within_4_Å_of_the_defect_or_described_below,_by_their_numbers_in_this_cell,_xyz_in_Å": "H 156: 0.00 0.00 0.00; O 77: -0.72 -0.16 -0.63; O 149: 0.84 -0.09 1.77; Zn 30: 1.93 -1.34 0.69; Zn 33: -0.76 -2.02 -1.18; Zn 51: -0.79 1.00 2.26; Zn 66: -0.85 0.83 -2.32; O 137: 1.17 -2.27 -0.84; O 86: -1.70 -0.71 2.39; O 103: -1.56 2.41 -1.27; Ga 5: -2.83 -1.13 1.06; Zn 63: -0.05 -1.65 2.78; O 96: -1.82 2.45 1.49; Ga 6: 2.12 1.13 2.46; Ga 3: -2.86 1.92 -0.04; O 72: -2.29 -2.66 0.11; O 123: -3.57 0.25 0.10; Zn 61: -0.71 3.52 -0.05; O 152: 3.40 -0.25 1.30; O 101: 1.31 -2.88 1.87; O 129: 0.71 1.25 -3.51; Zn 46: 2.48 1.35 -2.64; O 136: 0.59 2.07 3.21; Zn 67: 2.61 -1.87 -2.24; O 91: 3.54 1.36 -0.99; Ga 11: -2.82 0.94 -3.63", "about_this_form": ["A wider search in r²SCAN has since found a lower form at this site and charge.", "Its H is bonded as at charge +1, and metals nearby trap the two further electrons. Except in Ga-rich films with no In, such forms nearly always lie over their site's form at +1 in HSE06, even with the Fermi level at the conduction edge.", "The film doesn't go back once this defect is undone, so its changes include a lasting rearrangement."], "atoms": [{"line": "O 1s of atom 77", "is": "a hydroxyl's O", "neighbours_(and_how_many_O_each_metal_has)": "Zn at 1.93 Å (4 O), Zn at 1.97 Å (3 O); H at 0.971 Å", "from_the_defect_Å": 0.97, "in_the_perfect_film": "Ga at 1.84 Å (4 O), Zn at 1.87 Å (3 O), Zn at 1.96 Å (4 O)", "moved_from_there_Å": 1.98, "initial-state_shift_in_r²SCAN_eV": 0.23, "of_which_the_change_from_the_perfect_film_eV": 0.78, "shift_with_the_hole_eV": {"r²SCAN": 0.86, "LAK": 1.0, "HSE06": 0.85}}, {"line": "Ga 2p of atom 11", "is": "a metal with a share of the trapped electrons", "neighbours": "O at 1.89, 1.91 and 1.99 Å; nearest metal Zn at 2.37 Å", "from_the_defect_Å": 4.7, "in_the_perfect_film": "O at 1.83, 1.84, 1.88 and 1.95 Å; nearest metal Zn at 3.13 Å", "moved_from_there_Å": 0.19, "s_electrons_gained_in_r²SCAN": 0.15, "initial-state_shift_in_r²SCAN_eV": -0.26, "of_which_the_change_from_the_perfect_film_eV": -0.21, "shift_with_the_hole_eV": {"r²SCAN": -0.81, "LAK": -0.84, "HSE06": -0.92}}, {"line": "Zn 2p of atom 66", "is": "a metal with a share of the trapped electrons", "neighbours": "O at 1.97, 2.00 and 2.03 Å; nearest metal Ga at 2.37 Å", "from_the_defect_Å": 2.61, "in_the_perfect_film": "O at 1.92, 1.96, 2.01 and 2.01 Å; nearest metal Zn at 2.91 Å", "moved_from_there_Å": 0.98, "s_electrons_gained_in_r²SCAN": 0.08, "initial-state_shift_in_r²SCAN_eV": 0.3, "of_which_the_change_from_the_perfect_film_eV": 0.73, "shift_with_the_hole_eV": {"r²SCAN": -0.38, "LAK": -0.45, "HSE06": -0.48}}], "other_atoms_within_4_Å": {"columns": "the atom (and its neighbours), its distance from the defect in Å, its initial-state shift in r²SCAN, and the change in that from the perfect film, in eV", "rows": ["O 149 (GaZn3, was Zn3) 1.97 -0.24 0.54", "Zn 30 (4 O) 2.45 0.30 0.05", "Zn 33 (4 O, was 3 O) 2.45 0.31 -0.11", "Zn 51 (4 O) 2.60 -0.02 0.54", "O 137 (Zn4) 2.69 0.23 -0.21", "O 86 (GaZn2) 3.01 -0.44 -0.13", "O 103 (GaZn2, was Ga2Zn2) 3.14 -0.34 -0.29", "Ga 5 (4 O) 3.23 -0.24 0.21", "Zn 63 (4 O, was 3 O) 3.23 0.20 -0.39", "O 96 (GaZn3) 3.39 0.20 -0.10", "Ga 6 (5 O, was 4 O) 3.44 -0.40 -0.21", "Ga 3 (4 O) 3.44 -0.18 -0.30", "O 72 (GaZn3, was GaZn2) 3.51 0.46 0.67", "O 123 (Ga2Zn) 3.58 0.07 0.09", "Zn 61 (4 O) 3.59 0.63 0.05", "O 152 (Ga2Zn2) 3.64 -0.20 -0.56", "O 101 (GaZn3) 3.67 0.44 -0.22", "O 129 (Zn4) 3.80 -0.17 0.19", "Zn 46 (4 O) 3.87 -0.08 0.03", "O 136 (GaZn3, was GaZn2) 3.87 -0.43 -0.35", "Zn 67 (4 O) 3.91 0.12 -0.02", "O 91 (Ga2Zn) 3.92 0.18 0.12"]}, "initial-state_shifts_in_r²SCAN_of_the_cell's_83_O_other_than_a_hydroxyl's": {"mean_change_from_the_perfect_film_of_the_12_within_4_Å_eV": -0.02, "greatest_eV": {"here": 1.0, "at_the_same_sites_in_the_perfect_film": 1.23}, "number_over_+0.8_eV": {"here": 2, "at_the_same_sites_in_the_perfect_film": 1}}, "rough_addition_to_the_shifts_beside_the_defect_if_it_were_alone,_with_no_background_or_free_carriers,_as_a_point_charge_in_the_film's_calculated_static_permittivity_eV": -0.26, "mean_seconds_for_one_hole_on_16_vCPUs,_with_the_last_two_starting_from_r²SCAN's_orbitals": {"the start in PBEsol": 186, "r²SCAN": 256, "LAK": 254, "HSE06": 2285}, "run_times": ["r²SCAN ground state, with core levels and field gradients, in VASP, 2 runs (156 to 157 atoms): 470 to 871 s each on 16 vCPUs (AMD EPYC).", "single points with a core hole in r²SCAN, then LAK, then HSE06, in VASP, 3 runs (157 atoms): 2,866 to 3,111 s each on 16 vCPUs (AMD EPYC, Intel Xeon).", "LAK ground state, with core levels and field gradients, in VASP (157 atoms): 406 s on 16 vCPUs (Intel Xeon).", "HSE06 ground state, with core levels and field gradients, in VASP (157 atoms): 2,576 s on 16 vCPUs (Intel Xeon)."]}